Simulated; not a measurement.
{"material": "amorphous As₂₅Sn₇Se₆₈", "family": "infrared chalcogenide glasses", "design": {"base": "Se", "second": "As", "second_percent": 25, "third": "Sn", "third_percent": 7, "fourth": null, "fourth_percent": 0}, "nominal_atomic_percent": {"As": 25.0, "Se": 68.0, "Sn": 7.0}, "method": "One cell of this glass, which learned potentials quenched from the melt and DFT then relaxed. One cell's values scatter about the glass's. The melts were cooled under a load, which was chosen to bring six trial glasses near their measured densities. So fast a quench leaves more disorder than a real glass has, and the composition may really crystallise or unmix. VASP then calculated the cells in r²SCAN+rVV10 at one k-point, without spin. A cell counts as relaxed if no force is over 0.15 eV/Å. A learned potential proposes how the ions follow a strain or a field, and directions in which it slides are pinned. That can leave one cell's modulus a fifth too high. The moduli are Voigt's averages, an upper bound. Neighbours are counted within 0.4 Å of the sum of their covalent radii but not across four-membered rings, and their means are over the atoms. The mean bond length averages each kind of bond's median. The formation energy is from the elements' crystals and molecules, whose runs had their own cutoff and k-meshes, with no correction. The electrons' responses are plain r²SCAN's. The spectrum is of independent electrons on a finer mesh, with the empty bands raised by HSE06's shift. Tauc's line is fitted where α is 100,000 to 400,000 per cm. The index is at 1550 nm, from that spectrum alone. The index leaves out the defects' absorption, below the Tauc gap or under 0.25 eV in r²SCAN. A nearly gapless cell's index can be a fifth from the others'.", "check_against_measurements": {"summary": "Against measurements on chalcogenide films and glasses, this method's mean error, and its root-mean-square error in a change, were: density 3% low and 4% (32 cases, and 1 with no value); Young's modulus 14% low and 20% (32 cases); index 7% high and 11% (18 cases); dielectric constant κ 4% high and 24% (8 cases, and 2 with no value); Tauc gap 22% low and 29% (27 cases). Over amorphous materials of all sorts, they were 1% high and 2% for 50 bond lengths, and 1% high and 13% for 53 coordination numbers. Between like materials the Tauc gap did no better than predicting no change. There were too few cases to judge dielectric constant κ. No formation energy or thermal conductivity was compared.", "properties": {"density": {"bar": "met", "least_change_taken_as_resolved": "10%"}, "Young's modulus": {"bar": "missed, with an error in a change of 20%, against a bar of 13% and 44% for predicting no change", "least_change_taken_as_resolved": "22%"}, "refractive index": {"bar": "missed, with an error in a change of 11%, against a bar of 3.5% and 22% for predicting no change", "least_change_taken_as_resolved": "13%"}, "mean bond length": {"bar": "missed, with an error in a change of 2.7% among films, against a bar of 2% and 22% for predicting no change", "least_change_taken_as_resolved": "4%"}, "mean coordination number": {"bar": "missed, with an error in a change of 13% (15% among films), against a bar of 10% and 69% for predicting no change", "least_change_taken_as_resolved": "17%"}}, "failed": {"Tauc gap, between like materials": "an error in a change of 29%, against a bar of 9% and 24% for predicting no change"}}, "atoms_in_the_cell": {"As": 24, "Se": 66, "Sn": 7}, "density_g_per_cm3": 4.598, "youngs_modulus_gpa": 16.321, "mean_coordination": 2.433, "mean_bond_length_angstrom": 2.459, "formation_energy_ev_per_atom": -0.079, "static_dielectric_constant": 13.563, "refractive_index": 2.889, "tauc_gap_ev": 1.454, "bulk_modulus_gpa": 13.051, "shear_modulus_gpa": 6.318, "electronic_dielectric_constant": 7.955, "hse06_gap_between_levels_at_gamma_ev": 1.38, "failures": [], "structure_from_the_learned_potential": {"cubic_cell_side_angstrom": 14.116, "positions_angstrom": {"As": [[10.868, 4.611, 1.072], [5.729, 1.108, 7.414], [5.344, 1.392, 12.437], [12.632, 7.164, 14.036], [9.897, 2.904, 12.174], [8.352, 9.129, 7.207], [12.248, 13.044, 9.908], [4.914, 5.058, 7.913], [0.838, 8.136, 5.37], [8.785, 3.713, 8.968], [8.942, 1.824, 1.494], [6.869, 13.878, 3.377], [0.737, 12.486, 0.169], [13.154, 14.082, 4.594], [2.164, 1.542, 3.956], [6.547, 12.171, 6.441], [3.689, 3.668, 1.189], [11.585, 8.333, 7.284], [14.049, 9.014, 10.235], [12.603, 3.095, 7.069], [9.562, 6.865, 4.503], [9.612, 3.327, 5.512], [3.95, 11.608, 13.058], [6.989, 9.783, 12.727]], "Se": [[3.923, 2.279, 10.633], [9.001, 13.923, 0.185], [3.906, 1.528, 2.273], [1.939, 7.578, 3.245], [9.518, 8.065, 2.415], [12.567, 4.84, 13.457], [12.836, 10.085, 8.405], [1.094, 10.577, 1.571], [11.433, 8.15, 12.172], [2.011, 8.551, 9.1], [13.061, 6.775, 10.081], [5.661, 3.165, 13.987], [7.518, 7.49, 5.647], [0.366, 12.239, 5.554], [4.13, 7.663, 13.53], [0.376, 0.545, 2.669], [3.015, 10.767, 5.704], [6.138, 6.8, 8.949], [4.995, 11.18, 9.205], [4.552, 13.564, 6.126], [11.289, 2.243, 1.333], [13.896, 6.113, 6.192], [11.915, 3.085, 4.771], [1.391, 13.136, 8.813], [12.54, 12.49, 13.541], [4.073, 5.769, 12.162], [1.419, 3.786, 3.587], [3.414, 0.081, 13.476], [0.645, 5.17, 10.012], [9.898, 10.642, 10.106], [11.665, 12.646, 3.299], [10.04, 12.967, 10.804], [12.91, 8.584, 4.152], [8.938, 4.528, 13.752], [7.404, 11.72, 4.236], [10.878, 1.541, 7.926], [0.294, 1.485, 6.84], [7.635, 7.499, 13.037], [7.842, 14.075, 7.201], [3.672, 6.402, 6.283], [6.976, 4.903, 10.179], [5.798, 6.063, 2.803], [11.489, 10.843, 0.771], [12.648, 1.258, 10.398], [5.493, 9.714, 1.762], [1.687, 11.233, 12.388], [2.07, 2.812, 7.683], [5.56, 2.528, 5.479], [7.642, 10.202, 10.422], [1.716, 3.185, 13.992], [7.907, 2.21, 11.102], [0.082, 0.913, 12.128], [4.976, 9.374, 5.772], [11.627, 13.47, 7.561], [9.055, 0.692, 3.631], [4.757, 12.675, 10.973], [0.808, 7.561, 13.468], [6.861, 13.355, 0.953], [9.72, 7.906, 8.803], [10.078, 5.037, 7.168], [4.695, 9.229, 11.861], [8.835, 4.715, 3.667], [10.087, 9.554, 13.567], [10.602, 4.362, 10.383], [6.641, 4.405, 6.362], [10.284, 9.903, 5.994]], "Sn": [[2.355, 0.212, 10.996], [7.157, 7.763, 1.446], [4.436, 8.115, 3.547], [2.578, 10.927, 8.295], [1.563, 5.296, 12.479], [13.596, 10.977, 3.52], [1.873, 4.675, 5.921]]}}, "structure_relaxed_by_dft": {"cubic_cell_side_angstrom": 14.147, "positions_angstrom": {"As": [[11.739, 3.037, 0.514], [4.778, 1.066, 6.66], [5.304, 1.442, 12.461], [12.555, 6.031, 13.818], [10.192, 3.082, 11.735], [9.05, 9.618, 7.73], [11.68, 13.202, 9.439], [4.408, 5.007, 8.069], [0.531, 8.072, 5.052], [8.021, 4.165, 9.388], [8.952, 0.87, 0.167], [7.306, 0.424, 3.484], [0.885, 12.498, 14.131], [12.626, 13.812, 4.303], [1.719, 1.399, 4.073], [6.91, 12.614, 6.383], [3.609, 3.334, 1.544], [12.425, 9.176, 7.21], [0.252, 8.593, 10.693], [11.977, 3.494, 6.808], [9.998, 7.731, 4.847], [9.152, 4.171, 4.868], [4.375, 11.825, 12.893], [7.129, 9.6, 13.206]], "Se": [[3.862, 2.362, 10.716], [8.328, 12.678, 0.357], [3.632, 1.113, 2.514], [2.093, 7.495, 3.229], [9.47, 9.413, 3.052], [12.919, 3.937, 12.643], [13.68, 10.32, 8.991], [1.471, 10.901, 1.696], [11.319, 7.375, 12.239], [2.515, 8.619, 9.896], [13.815, 6.314, 9.944], [5.513, 3.16, 14.122], [7.935, 8.259, 6.128], [13.883, 11.988, 5.38], [3.72, 8.232, 13.662], [0.028, 0.471, 2.622], [2.6, 10.564, 6.023], [5.671, 6.824, 8.983], [5.04, 11.188, 9.031], [4.851, 13.229, 5.285], [11.368, 0.785, 13.872], [13.533, 6.06, 5.82], [11.19, 2.828, 4.666], [1.712, 13.368, 8.528], [12.99, 11.659, 13.059], [4.387, 5.947, 13.598], [1.216, 3.677, 3.531], [3.473, 0.024, 13.396], [1.684, 5.161, 10.237], [10.045, 11.122, 11.893], [11.511, 12.451, 2.622], [9.675, 13.198, 10.857], [12.876, 8.388, 3.484], [9.656, 4.042, 13.942], [8.394, 12.693, 4.484], [10.448, 2.17, 8.246], [13.734, 1.616, 6.469], [7.662, 7.41, 14.009], [7.072, 0.731, 7.294], [3.287, 6.352, 6.43], [6.475, 5.472, 10.726], [6.167, 6.457, 3.64], [12.872, 9.711, 0.313], [12.691, 1.183, 10.074], [5.457, 10.044, 2.353], [2.089, 11.22, 12.402], [1.288, 2.761, 7.632], [4.986, 2.937, 5.042], [8.344, 9.637, 11.139], [1.731, 2.937, 0.072], [7.927, 2.368, 11.014], [14.142, 0.544, 11.847], [4.727, 9.482, 6.202], [10.619, 14.1, 7.449], [9.368, 1.237, 2.516], [4.955, 12.801, 10.682], [0.605, 7.054, 13.612], [6.427, 13.582, 1.396], [10.801, 8.155, 8.666], [9.915, 5.397, 6.728], [5.047, 9.138, 11.948], [9.609, 5.981, 3.251], [10.765, 8.707, 14.127], [10.2, 4.913, 10.164], [6.206, 4.104, 6.675], [10.813, 10.828, 6.49]], "Sn": [[2.406, 0.154, 10.839], [7.339, 8.269, 2.273], [4.42, 8.288, 3.93], [2.369, 10.866, 8.571], [2.056, 5.085, 12.833], [13.427, 10.85, 3.072], [1.503, 4.62, 5.893]]}}, "run_times": ["melt and quench on a learned NEP in LAMMPS, and an anneal on PET-MAD-S 1.6, 6 runs (97 to 103 atoms): 856 to 1,405 s each on 4 vCPUs (AMD EPYC).", "r²SCAN+rVV10 relaxation in VASP, 6 runs (97 to 103 atoms): 476 to 2,268 s each on 16 vCPUs (AMD EPYC, Intel Xeon).", "r²SCAN response to a field in VASP, with no result: 71 s on 16 vCPUs (Intel Xeon).", "r²SCAN+rVV10 elastic constants in VASP, 6 runs (97 to 103 atoms): 797 to 1,978 s each on 16 vCPUs (AMD EPYC, Intel Xeon).", "HSE06 levels in VASP, 4 runs (97 to 103 atoms): 244 to 1,634 s each on 16 vCPUs (AMD EPYC, Intel Xeon).", "r²SCAN optical spectrum in VASP, 4 runs (97 to 103 atoms): 375 to 1,117 s each on 16 vCPUs (AMD EPYC, Intel Xeon).", "r²SCAN response to a field in VASP, 3 runs (97 to 103 atoms): 1,679 to 2,751 s each on 16 vCPUs (AMD EPYC).", "r²SCAN+rVV10 force constants in VASP, 3 runs (97 to 103 atoms): 456 to 671 s each on 16 vCPUs (AMD EPYC, Intel Xeon)."]}